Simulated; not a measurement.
{"formula": "CoCr2Se3S", "space_group": "Cm", "property": "altermagnetism and spin splitting", "method": {"name": "r²SCAN", "program": "dft", "known_error": "Its classing of a given order agreed with a second analysis for all 137 antiferromagnets in our tests, so it is as sure as the calculated order and structure."}, "notes": ["These values belong to the calculated collinear order, which may well not be the real one, and another order would have others.", "The remaining notes are on the crystal's structure and ground state.", "r²SCAN's large moments can open a gap in a chalcogenide or pnictide of Fe, Co or Ni that is really a metal, as FeSe is, though a real gap may also be over twice as wide.", "r²SCAN can choose the wrong magnetic order, or give one to a crystal that really has none."], "structure": {"cell": {"a": 13.128, "b": 3.608, "c": 6.187, "beta": 118.71}, "sites": [["Co", "2a", 0, 0, 0], ["Cr", "2a", 0.2511, 0, 0.2605], ["Cr", "2a", 0.7366, 0, 0.6968], ["Se", "2a", 0.361, 0, 0.0139], ["Se", "2a", 0.6276, 0, 0.9507], ["Se", "2a", 0.8776, 0, 0.5347], ["S", "2a", 0.1249, 0, 0.4349]], "relaxed_in": "r²SCAN", "starting_structure": "a calculated one from the Materials Project"}, "values": {"is_altermagnet": false, "largest_spin_moment_within_a_sphere_μB": 2.72}, "ground_state": {"method": "r²SCAN", "program": "dft", "energy_above_hull_meV_per_atom": 43, "magnetic_order": "antiferromagnetic"}, "notes_on_the_results": {"notes": ["In the calculated order, spins are opposed in all of the Co–Cr1 pairs at 2.89 Å and in all of the Co–Cr2 pairs at 3.04 Å. An element's sites are numbered as they come in the structure. The real crystal's pattern can be another.", "It isn't an altermagnet, since a translation takes one spin's atoms to the other's, which makes the two spins' bands the same at every k-point. None of the orders that were searched is one."]}}